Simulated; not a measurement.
{"formula": "BiP2O7", "space_group": "P2_1", "property": "relaxed structure and formation energy", "method": {"name": "r²SCAN", "program": "dft", "known_error": "On oxides and halides in our tests, it missed measured formation enthalpies by 0.07 eV per atom and volumes by 1% on average. Its competing phases and elements may have used any of our builds. Put on one zero, their energies agreed within 0.13 meV per atom in nine of ten, but about one magnetic run in fifty ended in another state."}, "notes": ["The values with spin–orbit coupling rest on a further run, with no atom moved. All the others leave it out. In our tests on four compounds of Pb, formation energies lay 0.12 eV per atom below measured enthalpies on average without the coupling, and 0.03 below with it.", "The hull is built from a list of measured and predicted phases of these elements, in the same method. Most of those were relaxed by a learned potential and then loosely by DFT, which in a few left the potential's cell as it was.", "Without spin–orbit coupling, which lowers free atoms of Tl, Pb, Bi and Po, the cohesive energy is too high.", "The states at the Fermi level are averaged over about 0.1 eV.", "A label such as P1 counts that element's sites, in the structure's order.", "The formation energy is relative to rhombohedral Bi, black P (measured enthalpies usually start from red P or else from white P, which lies higher) and O₂ molecules."], "caution": "Some of these results are doubtful; see the notes after them.", "structure": {"cell": {"a": 5.112, "b": 8.582, "c": 7.368, "beta": 110.18}, "sites": [["Bi", "2a", 0.2161, 0, 0.2247], ["P", "2a", 0.2009, 0.7313, 0.5975], ["P", "2a", 0.4073, 0.3168, 0.0176], ["O", "2a", 0.0592, 0.2002, 0.3507], ["O", "2a", 0.1102, 0.8286, 0.4145], ["O", "2a", 0.2171, 0.4583, 0.9731], ["O", "2a", 0.2582, 0.1609, 0.9982], ["O", "2a", 0.3572, 0.5833, 0.5855], ["O", "2a", 0.3995, 0.8102, 0.1007], ["O", "2a", 0.4058, 0.842, 0.76]], "relaxed_in": "r²SCAN", "before_relaxation": {"source": "a calculated one from the Alexandria database", "space_group": "P2_1", "cell": {"a": 5.215, "b": 8.796, "c": 7.444, "beta": 109.03}, "sites": [["Bi", "2a", 0.2153, 0, 0.2254], ["P", "2a", 0.216, 0.7338, 0.6044], ["P", "2a", 0.4005, 0.3148, 0.0144], ["O", "2a", 0.0379, 0.1981, 0.3407], ["O", "2a", 0.1193, 0.8343, 0.4273], ["O", "2a", 0.2076, 0.4509, 0.9746], ["O", "2a", 0.2638, 0.1583, 0.9972], ["O", "2a", 0.3741, 0.592, 0.583], ["O", "2a", 0.4126, 0.8112, 0.1087], ["O", "2a", 0.4147, 0.8415, 0.7668]]}}, "values": {"formation_energy_eV_per_atom": -1.938, "energy_above_hull_meV_per_atom": 109, "cohesive_energy_eV_per_atom": 4.83, "band_gap_eV": 0.0, "states_at_fermi_level_per_eV_per_atom": 0.28, "unenhanced_sommerfeld_coefficient_mJ_per_K2_per_mol_of_atoms": 0.65, "density_g_per_cm3": 4.19, "volume_Å3_per_atom": 15.17, "magnetic_order": "none", "formation_energy_with_spin_orbit_eV_per_atom": -1.882, "band_gap_with_spin_orbit_eV": 0.0, "states_at_fermi_level_with_spin_orbit_per_eV_per_atom": 0.27, "dimensions_of_bonding": 3, "is_polar": true, "nearest_neighbours_Å": {"P–O": 1.52, "Bi–O": 2.22}, "neighbours": {"Bi": "6 O (2 at 2.22, 3 at 2.23 and 1 at 2.26 Å) [BiO₆ octahedron, angles 84 to 102°]", "P1 and P2": "4 O at 1.52 to 1.60 Å", "O1, O2, O3, O4, O5 and O6": "1 P at 1.52 to 1.53 Å and 1 Bi at 2.22 to 2.26 Å (P–O–Bi 130 to 149°)", "O7": "2 P at 1.60 Å (134° apart)"}, "lowest_mixture_of_other_formulas": [{"formula": "Bi2P4O13", "space_group": "C2/c", "share_of_atoms": 0.95, "formation_energy_eV_per_atom": -2.153, "structure_is_from": "the Materials Project"}, {"formula": "O2", "space_group": "C2/m", "share_of_atoms": 0.05, "formation_energy_eV_per_atom": -0.028, "structure_is_from": "the Materials Project"}], "energy_above_that_mixture_meV_per_atom": 109}, "notes_on_the_results": {"notes": ["DFT reaches this structure both by itself and after a learned potential has taken the relaxation's first steps. No distortion of lower symmetry was looked for, except any that an order of spins or orbitals brings, so the crystal may be unstable against one.", "Through its 6 O, Bi shares corners with 6 P. Through its 4 O, each P shares corners with 3 Bi and 1 P (P–O–P 134°).", "Another structure of this formula, one from the Materials Project in space group P2_1/c, lies 3 meV per atom above the crystal, which counts as a tie, and its volume is about 2% smaller.", "No moments survive from a start with parallel spins.", "It has no gap, as the valence and conduction bands overlap, by at least 0.30 eV.", "With spin–orbit coupling it has no gap, as the valence and conduction bands overlap by at least 0.30 eV. Without it there is none, as they overlap by at least 0.30 eV. The two overlaps come from different k-points, so a change in them needn't all be the coupling's.", "By the formula's charges, its Bi has a partly filled s shell, so in the real crystal those ions may split into two valences and open a gap. In our tests BaBiO₃, SrBiO₃ and BiO₂ were metals with one Bi site, but had gaps in lower forms with two."]}, "run_times": {"relaxation_and_ground_state": ["The learned potential PET-MAD, first guess at the structure, which DFT may not use (20 atoms): 13 s on 4 vCPUs (AMD EPYC).", "r²SCAN single point, 3 runs (20 atoms): from 19 s (60 k-points, light settings) to 30 s (36 k-points, spin-polarised) on 4 vCPUs (Intel Xeon), summing to 78 s.", "r²SCAN single point, 2 runs (20 atoms): 11 s (60 k-points, spin-polarised, light settings) and 21 s (280 k-points) on 16 vCPUs (AMD EPYC).", "r²SCAN relaxation, 3 runs (20 atoms): from 15 s (48 k-points, 6 steps) to 36 s (150 k-points, 7 steps) on 16 vCPUs, summing to 79 s.", "r²SCAN single point with band energies, 3 runs (20 atoms, 144 k-points): from 18 s (bands at 40 k-points) to 43 s (bands at 249 k-points) on 16 vCPUs, summing to 92 s.", "r²SCAN single point with density of states (20 atoms, 72 k-points, 576-point k-mesh for the density of states): 22 s on 16 vCPUs (AMD EPYC).", "r²SCAN+SOC single point with density of states (20 atoms, 72 k-points, 576-point k-mesh for the density of states): 91 s on 16 vCPUs (AMD EPYC).", "r²SCAN+SOC single point with band energies (20 atoms, 72 k-points, bands at 14 k-points): 32 s on 16 vCPUs (AMD EPYC).", "Together these used 99 vCPU-minutes."]}}